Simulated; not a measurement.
{"formula": "Fr2RaU2O7", "space_group": "I4/mmm", "property": "effective masses", "method": {"name": "r²SCAN+U without spin–orbit coupling or phonons, as the bare bands' conductivity masses, averaged over each edge's carriers at 300 K", "program": "The DFT code and BoltzTraP2 26.3.1"}, "notes": ["A carrier's mass is the harmonic mean over directions.", "The distance to the next band is the least at one k-point, among the states within 0.1 eV of the edge.", "The moments are held in their order, which a real crystal may have lost at 300 K. Another order, even of nearly the same energy, can halve or double a heavy mass.", "Values are capped at 50 mₑ. A heavier mass is only rough, and the interpolation's noise can make it far too light.", "These masses can depend strongly on the U, and with the same U two codes differed by a quarter in one of our tests. Real carriers in such a crystal may hop as small polarons, which are left out.", "In reality an actinide's 5f bands are much changed by spin–orbit coupling and by correlation, which are left out, so the figures for any edge that is made of them are only a rough guide.", "The remaining notes are on the crystal's structure and ground state.", "Nearly all the compounds of Fr and Ra from which the hull is built are copies of like elements' compounds, so a missing competing phase is likelier than usual.", "The ground state's moments on uranium are the spins alone, without the orbital moments that spin–orbit coupling brings. The real moments on uranium, and their order, may be quite different, or they may vanish.", "In our tests on UO₂, CeO₂ and CeF₃, the gap in r²SCAN+U was about 1 to 3 eV too narrow (against the measured gaps in Chen and Kaltsoyannis, J. Phys. Chem. C 126, 11426, 2022; Lukens et al., Chemical Science, 2023; and Itoh et al., Journal of Luminescence, 2009).", "With spin–orbit coupling a gap in r²SCAN+U is usually too narrow, so it needn't be nearer the real one than the gap without.", "r²SCAN+U can choose the wrong magnetic order, or give one to a crystal that really has none."], "caution": "Some of these results are doubtful; see the notes after them.", "values": {"electron_mass_mₑ": 4.1, "electron_masses_by_direction_mₑ": {"in the ab plane": 2.8, "along c": "over 50"}, "electron_density_of_states_mass_mₑ": 8.1, "effective_density_of_conduction_states_at_300_K_per_cm3": 5.8e+20, "distance_to_the_next_conduction_band_of_its_spin_eV": 0.0, "hole_mass_mₑ": "over 50", "hole_masses_by_direction_mₑ": {"in the ab plane": "over 50", "along c": "over 50"}, "hole_density_of_states_mass_mₑ": 37, "effective_density_of_valence_states_at_300_K_per_cm3": 5.7e+21, "distance_to_the_next_valence_band_of_its_spin_eV": 0.0}, "structure": {"cell": {"a": 4.433, "c": 24.411}, "sites": [["Fr", "4e", 0, 0, 0.1923], ["Ra", "2a", 0, 0, 0], ["U", "4e", 0, 0, 0.4096], ["O", "2b", 0, 0, 0.5], ["O", "4e", 0, 0, 0.3287], ["O", "8g", 0, 0.5, 0.0831]], "relaxed_in": "r²SCAN+U (U = 1 eV on uranium)", "starting_structure": "a guess, made by putting other elements into another crystal's structure, with its cell estimated from like compounds, by learned potentials and a fit to DFT's volumes"}, "ground_state": {"method": "r²SCAN+U", "program": "dft", "energy_above_hull_meV_per_atom": 0, "magnetic_order": "antiferromagnetic"}, "notes_on_the_results": {"notes": ["Electrons: 2.76 mₑ in the ab plane and 220 along c, with a harmonic mean of 4.11. Their density-of-states mass, with all bands and valleys, is 8.13 mₑ. At the edge's own wavevector, the next band of its spin lies 0.02 eV higher. Among the states within 0.1 eV of the edge, that vertical distance falls to zero.", "Holes: 320 mₑ in the ab plane and 6500 along c, with a harmonic mean of 470. Their density-of-states mass, with all bands and valleys, is 37.1 mₑ. Two bands of one spin meet at the edge, to within 5 meV.", "The magnetic cell is twice as large as the crystal's primitive cell. That folds the bands, so the next band can be the same one, brought from another wavevector."], "on_the_method": {"known_error": "We have no test on magnets or on bands as narrow as its electrons' and holes', whose masses depend strongly on the functional and the U, and whose real carriers often hop as small polarons."}}, "run_times": {"this_property": ["r²SCAN+U single point with band energies, 6 runs (24 atoms, 72 k-points, spin-polarised): from 29 s (bands at 1 k-point) to 7.8 min (bands at 174 k-points) on 16 vCPUs, summing to 22 min.", "BoltzTraP2, band interpolation and Boltzmann transport (24 atoms, 22 bands, 339 irreducible k-points): 4 s on 4 vCPUs (AMD EPYC).", "Together these used 5.9 vCPU-hours."]}}